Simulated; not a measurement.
{"formula": "Bi3In5S12", "space_group": "C2/m", "property": "point defect", "of": {"defect": "Bi vacancy", "site": ["Bi", "4i", 0.447, 0, 0.2903]}, "method": {"name": "HSE06 supercell at one k-point, with the atoms held where r²SCAN left them after a search in PBEsol, and corrected for its size", "program": "VASP 6.6.1, with our DFT code for the band gap and the permittivities, and pydefect 0.10.1 for the correction"}, "notes": ["At a charge of −1 or above, the vacancy's holes can bond the anions around it in many ways. So further starting structures brought those anions together, or moved one towards the empty site. The most promising new structures, if any, were also relaxed in r²SCAN, and count where it finds them clearly lower. A still lower one isn't ruled out.", "Only the nearest neighbours are listed, so longer bonds may be left out.", "The remaining notes are on the crystal's structure and ground state.", "With spin–orbit coupling a gap in r²SCAN is usually too narrow, so it needn't be nearer the real one than the gap without."], "caution": "Some of these results are doubtful; see the notes after them.", "values": {"host_band_gap_eV": 2.09, "stable_charges": [1, -1, -3], "further_charges_may_be_stable": true, "transition_levels": [{"charges": "+1/-1", "above_valence_band_eV": 0.99, "below_conduction_band_eV": 1.1}, {"charges": "-1/-3", "above_valence_band_eV": 0.99, "below_conduction_band_eV": 1.1}]}, "structure": {"cell": {"a": 33.42, "b": 3.893, "c": 14.465, "beta": 90.37}, "sites": [["Bi", "4i", 0.1344, 0, 0.4855], ["Bi", "4i", 0.3228, 0, 0.7698], ["Bi", "4i", 0.447, 0, 0.2903], ["In", "2a", 0, 0, 0], ["In", "2c", 0, 0, 0.5], ["In", "4i", 0.0699, 0, 0.22], ["In", "4i", 0.2179, 0, 0.9161], ["In", "4i", 0.3264, 0, 0.2799], ["In", "4i", 0.4022, 0, 0.0058], ["S", "4i", 0.0057, 0, 0.3186], ["S", "4i", 0.0621, 0, 0.9013], ["S", "4i", 0.1144, 0, 0.6816], ["S", "4i", 0.1251, 0, 0.1028], ["S", "4i", 0.1931, 0, 0.3483], ["S", "4i", 0.2217, 0, 0.7372], ["S", "4i", 0.2277, 0, 0.0902], ["S", "4i", 0.3185, 0, 0.459], ["S", "4i", 0.3376, 0, 0.1016], ["S", "4i", 0.397, 0, 0.6897], ["S", "4i", 0.4473, 0, 0.473], ["S", "4i", 0.4661, 0, 0.8947]], "relaxed_in": "r²SCAN", "starting_structure": "a calculated one from the Materials Project"}, "ground_state": {"method": "r²SCAN", "program": "our DFT code", "energy_above_hull_meV_per_atom": 10, "magnetic_order": "none"}, "notes_on_the_results": {"notes": ["Charges from +1 to −3 were calculated, in a supercell of 120 atoms whose images lie 11.7 Å apart. There, at one mean-value k-point, away from Γ, VASP relaxed 39 defect structures with PBEsol, and then, with r²SCAN, the best at each charge that the defect held. A relaxation stops, often at its first step in the second functional, once it is predicted to gain under 4 meV more in the first or 8 meV in the second, and that gain is counted. One that runs out of steps may have up to 50 meV left. The size correction (after Kumagai and Oba) uses a static permittivity of 28 to 63 by axis. Of three sites it is on the one that is lowest at a charge of −3, by 1.01 and 1.02 eV in PBEsol. Its other charges were started only there, and on another site its levels may differ. Of the six sites that Bi has, only three were calculated.", "VASP then ran HSE06 on six of the defect's structures and on the perfect cell, with the atoms held. Those are the states that were stable in r²SCAN or might become so, and the hybrid hasn't tested any other charge. The valence-band top is the perfect cell's highest level, moved by r²SCAN's step from its k-point to the true top, and the gap of 2.1 eV is HSE06's by our DFT code. These values leave out spin–orbit coupling, which narrows the ground state's gap by 0.12 eV.", "As the Fermi level rises through the gap, the defect's charge goes from +1 to −1, then −3. (+1/−1) lies 0.99 eV above the valence-band top and 1.10 eV below the conduction-band bottom. It takes more than one electron at once (negative U), and there the charge 0 lies 0.44 eV higher. (−1/−3) lies 0.99 eV above the valence-band top and 1.10 eV below the conduction-band bottom. It takes more than one electron at once (negative U), and there the charge −2 lies 0.52 eV higher.", "Counting from the valence-band top, the study from r²SCAN's energies, in the same gap, has (+1/−3) at 0.94 eV. Not all of that study's levels are settled.", "At a charge of −3, its 5 nearest S (at first 2.64 to 2.86 Å away) move by up to 0.1 Å outwards and 0.1 Å inwards. At a charge of −1, its 5 nearest S (at first 2.64 to 2.86 Å away) move by up to 0.2 Å outwards and 0.6 Å inwards, and two S have formed a bond of 2.09 Å. At a charge of +1, one S atom nearby moves 2.3 Å, into the empty site, and then has 2 S at 2.06 to 2.09 Å.", "The study in r²SCAN has these doubts, which the hybrid hasn't tested. With the Fermi level at the valence-band top, S on Bi's site and a distant vacancy of S together cost 2.0 eV less, so there this vacancy may turn into such a pair.", "The remaining notes are on the crystal's structure and ground state.", "The crystal's relaxation began in space group P1 with 40 atoms in the primitive cell, and ended within 0.03 Å of the higher symmetry of space group C2/m.", "The ground state's band edges weren't searched for again with spin–orbit coupling, so its gap with that may be too wide.", "Spin–orbit coupling narrows the gap in r²SCAN little, if at all. In our tests on such compounds of Pb, Bi or Po, that gap was typically 20 to 30% narrower than HSE06's, which may itself be too wide."], "on_the_method": {"known_error": "This sort of defect wasn't checked systematically, but donors' levels deeper than 0.1 eV were 0.3 eV from measured ones on average, and anion vacancies' 0.5 eV."}}, "run_times": {"this_property": ["Our DFT code, r²SCAN single point, 2 runs (40 atoms): 12 s (10 k-points) and 76 s (48 k-points) on 16 vCPUs (Intel Xeon).", "Our DFT code, HSE06 single point with band energies (40 atoms, 6 k-points, bands at 4 k-points): 5.5 min on 32 vCPUs (Intel Xeon).", "Our DFT code, r²SCAN single point with band energies (40 atoms, 20 k-points, bands at 4 k-points): 17 s on 16 vCPUs (AMD EPYC).", "Our DFT code, r²SCAN DFPT Γ-point phonons, permittivity and Born charges with their ground state (40 atoms, 20 k-points, further k-points of its own for the field's response): 21 min on 16 vCPUs (Intel Xeon).", "Our DFT code, r²SCAN DFPT Γ-point phonons with their ground state (40 atoms, 64 k-points): 74 min on 16 vCPUs (Intel Xeon).", "pydefect, finite-size charge corrections, 52 runs: 2 to 7 s each on 4 vCPUs, summing to 3.1 min.", "Its runs, timed or not, include those on the perfect crystal, and the semilocal search for the defect's structures."]}}